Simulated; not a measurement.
{"material": "amorphous Ge₇Te₈₇Se₆", "family": "infrared chalcogenide glasses", "design": {"base": "Te", "second": "Se", "second_percent": 6, "third": "Ge", "third_percent": 7, "fourth": null, "fourth_percent": 0}, "nominal_atomic_percent": {"Ge": 7.0, "Se": 6.0, "Te": 87.0}, "method": "One cell of this glass. A learned potential (a NEP) made a melt of about 100 atoms at 1400 K. The DFT code then cooled it on r²SCAN+rVV10's own forces, from 1200 to 300 K at 14 K/ps under 0.3 GPa, at Γ, with large-core PAW datasets, a cutoff of 300 eV, a smearing of 0.15 eV, steps of 10 fs and a loose convergence of the electrons. It then relaxed the atoms and the volume at 0 K, with its usual datasets. One cell's values scatter about the glass's. The load was chosen to bring six trial glasses near their measured densities when a learned potential cooled them. So fast a quench leaves more disorder than a real glass has, and the composition may really crystallise or unmix. The DFT code calculated the cells in r²SCAN+rVV10 at Γ, without spin. A cell counts as relaxed if no force is over 0.15 eV/Å. A learned potential proposes how the ions follow a strain or a field, and directions in which it slides are pinned. That can leave one cell's modulus a fifth too high. The moduli are Voigt's averages, an upper bound. Neighbours are counted within 0.4 Å of the sum of their covalent radii but not across four-membered rings, and their means are over the atoms. The mean bond length averages each kind of bond's median. The formation energy is from the elements' crystals, in the same build and at the same cutoff but on their own k-meshes, with no correction. The electrons' responses are plain r²SCAN's. ε∞ and the Born charges are by perturbation theory, on a shifted 2×2×2 mesh. The spectrum is the DFT code's, of independent electrons on a 2×2×2 mesh, with the empty bands raised by HSE06's shift. Tauc's line is fitted where α is 100,000 to 400,000 per cm. The index is at 1550 nm, from that spectrum alone. The index leaves out the defects' absorption, below the Tauc gap or under 0.25 eV in r²SCAN. From that cut up to the foot of the range of Tauc's fit, or to 0.2 eV above the cut if that is higher, ε₂ is capped by a curve of Tauc's form, (1 − cut/E)², which is scaled to meet the spectrum there, so that ε₂ falls to zero with no step. That shape is a choice. The cut, and the share of ε₂ that the cap keeps, are the whole glass's. A nearly gapless cell's index can be a fifth from the others'. In plain r²SCAN this cell's gap is 0.67 eV at Γ, but 0.52 eV on the spectrum's mesh, so a gap at Γ overstates its band gap.", "check_against_measurements": "None of these values has been checked against measurements.", "atoms_in_the_cell": {"Ge": 7, "Se": 6, "Te": 87}, "density_g_per_cm3": 5.455, "youngs_modulus_gpa": null, "mean_coordination": 2.28, "mean_bond_length_angstrom": 2.75, "formation_energy_ev_per_atom": 0.084, "refractive_index": 4.243, "tauc_gap_ev": 0.719, "bulk_modulus_gpa": null, "shear_modulus_gpa": null, "electronic_dielectric_constant": 15.679, "hse06_gap_between_levels_at_gamma_ev": 0.965, "failures": [], "structure_relaxed_by_dft": {"cubic_cell_side_angstrom": 15.437, "positions_angstrom": {"Ge": [[10.504, 7.263, 13.474], [13.372, 5.862, 15.284], [9.082, 15.309, 1.671], [5.915, 4.908, 1.763], [3.744, 12.243, 14.855], [14.618, 12.354, 9.471], [7.91, 5.224, 4.556]], "Se": [[9.86, 0.843, 8.026], [3.031, 15.286, 10.537], [10.952, 0.892, 0.64], [2.104, 13.798, 13.978], [12.301, 5.74, 13.127], [6.445, 6.68, 3.422]], "Te": [[6.734, 8.937, 0.538], [12.728, 7.025, 8.386], [1.838, 0.627, 1.15], [4.986, 3.146, 10.961], [0.056, 9.928, 9.853], [13.571, 1.712, 3.383], [9.803, 8.347, 11.2], [1.421, 4.309, 8.911], [1.099, 1.132, 5.261], [2.201, 7.751, 3.024], [5.903, 10.001, 9.897], [11.514, 13.959, 14.782], [7.968, 10.158, 8.085], [6.436, 5.966, 9.294], [5.405, 11.737, 12.853], [4.89, 8.289, 6.314], [6.338, 7.577, 11.612], [0.572, 5.274, 5.671], [0.352, 11.94, 5.569], [14.861, 2.393, 8.852], [12.301, 11.552, 12.969], [5.682, 13.788, 9.385], [2.841, 0.176, 7.093], [2.449, 3.764, 1.578], [4.056, 4.547, 5.742], [7.512, 14.883, 15.055], [15.285, 6.328, 3.162], [6.08, 12.925, 5.157], [9.904, 6.428, 5.721], [11.865, 0.425, 5.162], [9.949, 2.619, 13.63], [8.35, 1.089, 3.904], [11.254, 8.984, 15.402], [12.361, 11.761, 3.139], [2.11, 6.253, 12.545], [0.197, 6.176, 10.541], [11.492, 4.75, 1.362], [10.75, 7.686, 3.386], [1.011, 10.182, 12.581], [4.796, 10.026, 2.265], [3.436, 8.632, 12.088], [13.937, 8.41, 0.053], [14.987, 10.439, 3.189], [1.085, 14.541, 3.336], [13.716, 14.983, 7.073], [12.838, 12.338, 7.539], [10.551, 3.332, 7.453], [0.118, 4.466, 14.775], [0.068, 1.073, 11.156], [14.277, 2.021, 14.975], [11.515, 15.374, 9.782], [2.392, 10.078, 0.005], [13.109, 1.829, 12.526], [4.54, 3.034, 3.348], [8.834, 13.541, 5.078], [6.592, 10.3, 4.466], [9.845, 12.086, 11.356], [1.091, 7.812, 6.642], [1.374, 13.32, 8.244], [12.659, 4.282, 3.818], [7.567, 11.076, 14.488], [6.688, 3.903, 6.489], [13.579, 14.08, 1.316], [0.203, 12.047, 0.938], [8.289, 12.839, 8.797], [6.577, 5.131, 13.397], [11.411, 3.981, 9.935], [8.553, 6.325, 14.988], [13.872, 8.699, 6.532], [2.289, 12.825, 11.604], [9.742, 14.785, 11.88], [7.328, 2.155, 14.446], [4.621, 0.347, 0.814], [3.432, 6.354, 0.944], [9.03, 4.281, 11.462], [9.489, 12.832, 2.473], [10.935, 10.044, 4.87], [12.47, 8.916, 10.485], [6.038, 0.538, 7.751], [4.185, 1.011, 12.532], [3.894, 6.579, 8.38], [3.017, 11.486, 4.975], [7.322, 2.129, 9.809], [4.761, 13.098, 1.665], [8.522, 3.624, 2.552], [3.865, 10.521, 7.532], [13.794, 13.568, 11.681]]}}, "notes_on_the_results": {"why_null": "Values of youngs_modulus_gpa, bulk_modulus_gpa and shear_modulus_gpa that aren't known to be sound are left out."}, "run_times": ["melt and quench on a learned NEP in LAMMPS, and an anneal on PET-MAD-S 1.6, of which only 4 hot melts are used here, 6 runs (100 atoms): 640 to 907 s each on 4 vCPUs (AMD EPYC, Intel Xeon).", "r²SCAN+rVV10 dynamics in the DFT code, for one of a quench's four stages, 16 runs (100 atoms): 199 to 378 s each on one H100.", "r²SCAN+rVV10 relaxation, 4 runs (100 atoms): 127 to 364 s each on 8 vCPUs (AMD EPYC).", "r²SCAN optical spectrum and HSE06 levels in the DFT code, 4 runs (100 atoms): 132 to 204 s each on 16 vCPUs (AMD EPYC).", "r²SCAN+rVV10 elastic constants in the DFT code, with the ions' moves proposed by the learned potential PET-MAD-S 1.6, 4 runs (100 atoms): 352 to 829 s each on 16 vCPUs (AMD EPYC, Intel Xeon).", "r²SCAN response to a field in the DFT code (100 atoms): 29 s on one H100.", "r²SCAN+rVV10 force constants in the DFT code, along moves proposed by the learned potential PET-MAD-S 1.6 (100 atoms): 158 s on 16 vCPUs (AMD EPYC)."]}